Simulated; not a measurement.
{"formula": "Y5HfSb6", "space_group": "C2/m", "property": "plasma frequency and Fermi velocity", "method": {"name": "r²SCAN+rVV10", "program": "The DFT code and BoltzTraP2 26.3.1", "known_error": "In our tests on 28 metals, its plasma frequencies missed the measured ones by 13% in the median and were mostly too high, most of all in the magnets Fe and FeSn, at 1.7 and 2.6 times the measured."}, "notes": ["BoltzTraP2 interpolated the bands from 464 irreducible k-points. The sums over the Fermi surface are at 300 K, without spin–orbit coupling. The plasma frequency is Drude's, unscreened. All electrons are taken to have one mean free path λ, which isn't calculated. Correlations that make electrons heavier are left out."], "structure": {"cell": {"a": 7.469, "b": 12.949, "c": 7.472, "beta": 109.49}, "sites": [["Y", "2a", 0, 0, 0], ["Y", "4g", 0, 0.3285, 0], ["Y", "4h", 0, 0.1651, 0.5], ["Hf", "2d", 0, 0.5, 0.5], ["Sb", "4i", 0.2608, 0, 0.7465], ["Sb", "8j", 0.2414, 0.3386, 0.7419]], "relaxed_in": "r²SCAN+rVV10", "starting_structure": "a calculated one from the Alexandria database"}, "values": {"plasma_frequency_eV": 3.05, "rms_fermi_velocity_1e5_m_per_s": 6.94, "resistivity_times_mean_free_path_1e-16_ohm_m2": 37.2, "lowest_plasma_frequency_eV": 2.98, "highest_plasma_frequency_eV": 3.17, "resistivity_times_mean_free_path_along_best_axis_1e-16_ohm_m2": 34.4, "resistivity_times_mean_free_path_along_worst_axis_1e-16_ohm_m2": 38.9}, "ground_state": {"method": "r²SCAN+rVV10", "program": "dft", "energy_above_hull_meV_per_atom": 27, "magnetic_order": "none"}, "notes_on_the_results": {"notes": ["The plasma frequency is 3.17 eV at 9° from the normal to the bc plane, 3.01 at 9° from c and 2.98 along b, with a root mean square of 3.05. On their own k-mesh, these sums have 0.21 states per eV and atom at the Fermi level.", "The resistivity times λ is 34.4 × 10⁻¹⁶ Ω m² at 7° from the normal to the bc plane, 38.6 at 7° from c and 38.9 along b, with a harmonic mean of 37.2."]}, "run_times": {"this_property": ["r²SCAN+rVV10 single point with band energies, 5 runs (12 atoms, 135 k-points): from 15 s (bands at 77 k-points) to 33 s (bands at 464 k-points) on 16 vCPUs (AMD EPYC), summing to 2.1 min.", "BoltzTraP2, band interpolation and Boltzmann transport, 3 runs (12 atoms, 6 bands): from 4 s (77 irreducible k-points) to 5 s (464 irreducible k-points) on 4 vCPUs (AMD EPYC), summing to 13 s.", "Together these used 34 vCPU-minutes."]}}